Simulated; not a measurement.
{"formula": "Y6Cu2Zn", "space_group": "Immm", "property": "relaxed structure and formation energy", "method": {"name": "r²SCAN", "program": "dft", "known_error": "On alloys and other crystals with few anions or none in our tests, it missed measured formation enthalpies by 0.05 eV per atom and volumes by 1.5% on average. Its competing phases and elements may have used any of our builds. Put on one zero, their energies agreed within 0.13 meV per atom in nine of ten, but about one magnetic run in fifty ended in another state."}, "notes": ["A learned potential took the relaxation's first steps, and DFT finished it. No distortion of lower symmetry was looked for, except any that an order of spins or orbitals brings, so the crystal may be unstable against one.", "The hull is built from a list of measured and predicted phases of these elements, in the same method. Most of those were relaxed by a learned potential and then loosely by DFT, which in a few left the potential's cell as it was.", "In our tests the cohesive energies of 22 transition metals missed by 0.4 eV per atom on average, and a compound carries its elements' errors in proportion.", "The states at the Fermi level are averaged over about 0.1 eV.", "A label such as Y1 counts that element's sites, in the structure's order.", "The formation energy is relative to hcp Y (ferromagnetic in r²SCAN, unlike the real metal; the moments lower that metal by about 40 meV per Y atom), fcc Cu and hcp Zn.", "Our list of phases has no other structure of this formula, so none was compared."], "caution": "Some of these results are doubtful; see the notes after them.", "values": {"formation_energy_eV_per_atom": -0.173, "energy_above_hull_meV_per_atom": 26, "cohesive_energy_eV_per_atom": 3.95, "band_gap_eV": 0.0, "states_at_fermi_level_per_eV_per_atom": 0.82, "unenhanced_sommerfeld_coefficient_mJ_per_K2_per_mol_of_atoms": 1.94, "density_g_per_cm3": 5.21, "volume_Å3_per_atom": 25.71, "magnetic_order": "ferromagnetic", "kind_of_order_is_decided_in_this_method": false, "net_moment_μB_per_formula_unit": 0.31, "dimensions_of_bonding": 3, "is_polar": false, "nearest_neighbours_Å": {"Cu–Cu": 2.38, "Y–Cu": 2.79, "Y–Zn": 3.04}, "neighbours": {"Y1": "2 Cu at 2.88 and 3.34 Å, 2 Zn at 3.04 and 3.17 Å and 9 Y at 3.52 to 3.69 Å", "Y2": "3 Cu (1 at 2.79 and 2 at 2.94 Å), 1 Zn at 3.36 Å and 10 Y at 3.49 to 3.73 Å", "Y3": "3 Cu (2 at 2.99 and 1 at 3.11 Å), 2 Zn at 3.15 and 3.78 Å and 9 Y at 3.48 to 3.70 Å", "Cu1": "8 Y (2 at 2.88, 4 at 2.94 and 2 at 3.11 Å), 1 Cu at 2.93 Å and 1 Zn at 3.41 Å", "Cu2": "1 Cu at 2.38 Å and 8 Y (2 at 2.79, 4 at 2.99 and 2 at 3.34 Å)", "Zn1": "12 Y (4 at 3.17, 4 at 3.36 and 4 at 3.78 Å) [icosahedron]", "Zn2": "8 Y (4 at 3.04 and 4 at 3.15 Å) and 2 Cu at 3.41 Å"}, "lowest_mixture_of_other_formulas": [{"formula": "YCu", "space_group": "Pnma", "share_of_atoms": 0.444, "formation_energy_eV_per_atom": -0.242, "structure_is_from": "the Materials Project"}, {"formula": "Y2Zn", "space_group": "Pnma", "share_of_atoms": 0.333, "formation_energy_eV_per_atom": -0.273, "structure_is_from": "OQMD"}, {"formula": "Y", "share_of_atoms": 0.222}], "energy_above_that_mixture_meV_per_atom": 26}, "structure": {"cell": {"a": 9.484, "b": 9.754, "c": 10.004}, "sites": [["Y", "8l", 0, 0.311, 0.2419], ["Y", "8m", 0.1969, 0, 0.1743], ["Y", "8n", 0.2765, 0.3214, 0], ["Cu", "4g", 0, 0.1502, 0], ["Cu", "4i", 0, 0, 0.3812], ["Zn", "2b", 0, 0.5, 0.5], ["Zn", "2d", 0.5, 0, 0.5]], "relaxed_in": "r²SCAN", "before_relaxation": {"source": "a calculated one from the Alexandria database", "space_group": "Immm", "cell": {"a": 9.514, "b": 9.718, "c": 10.047}, "sites": [["Y", "8l", 0, 0.3107, 0.2436], ["Y", "8m", 0.1987, 0, 0.1753], ["Y", "8n", 0.2749, 0.3205, 0], ["Cu", "4g", 0, 0.1514, 0], ["Cu", "4i", 0, 0, 0.3805], ["Zn", "2b", 0, 0.5, 0.5], ["Zn", "2d", 0.5, 0, 0.5]]}}, "notes_on_the_results": {"notes": ["Its moments are too faint for the states to be ranked, so the kind of order isn't decided.", "The relaxed crystal is itself among the listed phases, one from Alexandria.", "DFT often gives a metal weak moments that the real one lacks, so this one's may not be real."]}, "run_times": {"relaxation_and_ground_state": ["The learned potential PET-MAD, first guess at the structure, which DFT may not use (18 atoms): 12 s on 4 vCPUs (AMD EPYC).", "r²SCAN single point, 2 runs (18 atoms): 18 s (72 k-points, light settings) and 35 s (3×3×3 k-mesh, spin-polarised) on 4 vCPUs (AMD EPYC).", "r²SCAN single point, 7 runs (18 atoms, spin-polarised): from 15 s (72 k-points, light settings) to 56 s (192 k-points) on 16 vCPUs (AMD EPYC), summing to 3.2 min.", "r²SCAN relaxation (18 atoms, 96 k-points, spin-polarised, 5 steps): 58 s on 16 vCPUs (AMD EPYC).", "r²SCAN single point with band energies (18 atoms, 192 k-points, bands at 107 k-points, spin-polarised): 72 s on 16 vCPUs (AMD EPYC).", "Together these used 90 vCPU-minutes."]}}